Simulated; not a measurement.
{"formula": "PdPtAgB", "space_group": "R3m", "property": "relaxed structure and formation energy", "method": {"name": "r²SCAN", "program": "our DFT code", "known_error": "On alloys and other crystals with few anions or none in our tests, it missed measured formation enthalpies by 0.05 eV per atom and volumes by 1.5% on average. Its competing phases and elements may have used any of our builds. Put on one zero, their energies agreed within 0.13 meV per atom in nine of ten, but about one magnetic run in fifty ended in another state."}, "notes": ["A learned potential took the relaxation's first steps, and DFT finished it. No distortion of lower symmetry was looked for, except any that an order of spins or orbitals brings, so the crystal may be unstable against one.", "The values with spin–orbit coupling rest on a further run, with no atom moved. All the others leave it out. In our tests on six compounds, our DFT code and VASP differed by 0.01 eV per atom on average in the coupling's effect on the formation energy.", "The hull is built from a list of measured and predicted phases of these elements, in the same method. Most of those were relaxed by a learned potential and then loosely by DFT, which in a few left the potential's cell as it was.", "In our tests the cohesive energies of 22 transition metals missed by 0.4 eV per atom on average, and a compound carries its elements' errors in proportion.", "The states at the Fermi level are averaged over about 0.1 eV.", "Our list of phases has no other structure of this formula, so none was compared."], "values": {"formation_energy_eV_per_atom": -0.156, "energy_above_hull_meV_per_atom": 80, "cohesive_energy_eV_per_atom": 4.87, "band_gap_eV": 0.0, "states_at_fermi_level_per_eV_per_atom": 0.2, "unenhanced_sommerfeld_coefficient_mJ_per_K2_per_mol_of_atoms": 0.48, "density_g_per_cm3": 12.16, "volume_Å3_per_atom": 14.34, "magnetic_order": "none", "formation_energy_with_spin_orbit_eV_per_atom": -0.139, "band_gap_with_spin_orbit_eV": 0.0, "states_at_fermi_level_with_spin_orbit_per_eV_per_atom": 0.21, "dimensions_of_bonding": 3, "is_polar": true, "nearest_neighbours_Å": {"Pt–B": 2.09, "Pd–B": 2.19, "Pd–Ag": 2.85}, "neighbours": {"Pd": "3 B at 2.19 Å, 3 Ag at 2.85 Å and 3 Pt at 2.90 Å", "Pt": "3 B at 2.09 Å, 3 Ag at 2.90 Å and 3 Pd at 2.90 Å", "Ag": "3 Pd at 2.85 Å, 3 Pt at 2.90 Å and 6 Ag at 3.14 Å", "B": "3 Pt at 2.09 Å and 3 Pd at 2.19 Å [BPt₃Pd₃ octahedron, angles 85 to 97°]"}, "shortest_distances_of_other_pairs_Å": {"Pd–Pd": 3.14, "Pt–Pt": 3.14}, "lowest_mixture_of_other_formulas": [{"formula": "PdPtB", "space_group": "Pmn2_1", "share_of_atoms": 0.75, "formation_energy_eV_per_atom": -0.314, "structure_is_from": "Alexandria"}, {"formula": "Ag", "share_of_atoms": 0.25}], "energy_above_that_mixture_meV_per_atom": 80}, "structure": {"cell": {"a": 3.138, "c": 20.183}, "sites": [["Pd", "3a", 0, 0, 0], ["Pt", "3a", 0, 0, 0.2209], ["Ag", "3a", 0, 0, 0.7756], ["B", "3a", 0, 0, 0.6059]], "relaxed_in": "r²SCAN", "before_relaxation": {"source": "a calculated one from the Alexandria database", "space_group": "R3m", "cell": {"a": 3.112, "c": 20.939}, "sites": [["Pd", "3a", 0, 0, 0], ["Pt", "3a", 0, 0, 0.2203], ["Ag", "3a", 0, 0, 0.7755], ["B", "3a", 0, 0, 0.6065]]}}, "notes_on_the_results": {"notes": ["The formation energy is relative to fcc Pd (ferromagnetic in r²SCAN, unlike the real metal; the moments lower that metal by about 10 meV per Pd atom), fcc Pt, fcc Ag and α-rhombohedral B.", "No lower state came from starting with parallel spins."]}, "run_times": {"relaxation_and_ground_state": ["The learned potential PET-MAD, first guess at the structure, which DFT may not use (4 atoms): 10 s on 4 vCPUs (Intel Xeon).", "Our DFT code, r²SCAN single point, 4 runs (4 atoms): from 6 s (722 k-points, light settings) to 13 s (722 k-points, spin-polarised, light settings) on 4 vCPUs (AMD EPYC), summing to 41 s.", "Our DFT code, r²SCAN relaxation (4 atoms, 722 k-points, 6 steps): 14 s on 4 vCPUs (AMD EPYC).", "Our DFT code, r²SCAN relaxation (4 atoms, 4,624 k-points, 8 steps): 22 s on 16 vCPUs (AMD EPYC).", "Our DFT code, r²SCAN single point with band energies (4 atoms, 800 k-points, bands at 438 k-points): 19 s on 4 vCPUs (AMD EPYC).", "Our DFT code, r²SCAN single point with density of states (4 atoms, 2,700 k-points): 22 s on 4 vCPUs (AMD EPYC).", "Our DFT code, r²SCAN+SOC single point with density of states (4 atoms, 2,700 k-points): 21 s on 16 vCPUs (AMD EPYC).", "Together these used 19 vCPU-minutes."]}}